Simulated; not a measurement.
{"formula": "VRuB2", "space_group": "Pmc2_1", "property": "Mössbauer parameters", "of": {"nucleus": "99Ru"}, "method": {"name": "r²SCAN", "program": "dft", "known_error": "In our tests its isomer shifts missed 11 measured ones by 0.06 mm/s on average, of a range of 1.9."}, "notes": ["The parameters are for atoms at rest. Velocities are for the γ ray of 89.4 keV. The coupling is eQVzz, for the excited level's tabulated quadrupole moment Q of +231 mb (Stone, IAEA, INDC(NDS)-0833, 2021).", "The hyperfine field rests on the calculated magnetic order, leaves out its orbital and dipolar parts, which can be as large, and isn't given as a value. In our tests on two oxides, with parallel spins, it was 0.9 and 2.9 times the measured one.", "The isomer shift is against Ru metal, from the density at the nucleus by a straight line that is fitted to the measured shifts of 11 sites. Four of those are complex ions, which we calculated in salts of our own choice. We haven't compared this nucleus's calculated couplings with measured ones.", "The gradients are those of the magnetic state, whose order, uneven filling of the orbitals or slight distortion can give a site a gradient or an asymmetry that the structure's symmetry forbids.", "Where the asymmetry is near 1, the signs and Vzz's axis say little."], "caution": "The crystal's structure or ground state is in some doubt; see the notes after the results.", "structure": {"cell": {"a": 2.912, "b": 4.325, "c": 5.932}, "sites": [["V", "2a", 0, 0.1299, 0], ["Ru", "2b", 0.5, 0.3601, 0.3598], ["B", "2a", 0, 0.3547, 0.6518], ["B", "2b", 0.5, 0.143, 0.7141]], "relaxed_in": "r²SCAN", "starting_structure": "a calculated one from the Materials Project"}, "values": {"sites": {"Ru": {"isomer_shift_mm_per_s": -0.29, "quadrupole_coupling_mm_per_s": 0.5, "Vzz_1e21_V_per_m2": 6.5, "asymmetry": 0.9, "Vzz_axis": "along a", "contact_hyperfine_field_T": null}}}, "ground_state": {"method": "r²SCAN", "program": "dft", "energy_above_hull_meV_per_atom": 112, "magnetic_order": "antiferromagnetic", "kind_of_order_is_decided_in_this_method": false}, "notes_on_the_results": {"notes": ["At Ru the calculation gives a contact hyperfine field of zero.", "By Löwdin's projections, Ru's d orbitals hold 7.15 electrons, and dxy + dx²−y² − (dxz + dyz)/2 − dz² is +0.16, with z along the axis of Vzz. These counts move charge from anions to cations, so they compare only between sites with like neighbours, and to about 0.03 electron. A positive imbalance makes Vzz more positive, but uneven p orbitals, which aren't counted, often outweigh it.", "The remaining notes are on the crystal's structure and ground state.", "The magnetic order is undecided, since the lowest states are too close to rank with confidence. DFT often gives a metal weak moments that the real one lacks, so this one's may not be real."]}, "run_times": {"this_property": ["r²SCAN single point with electric field gradients, 2 runs (16 atoms, spin-polarised): 76 s (588 k-points) and 3.0 min (1,232 k-points) on 16 vCPUs.", "r²SCAN single point (16 atoms, 576 k-points, spin-polarised): 93 s on 16 vCPUs (AMD EPYC).", "Together these used 93 vCPU-minutes."]}}